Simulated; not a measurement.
{"property": "migration barrier of a dopant or an impurity", "host": "TaC", "host_structure": "rock-salt", "guest": "Au", "defect": "Au on a site of Ta, paired with a vacancy of Ta", "definition": "The highest point of the lowest path that was found on which the guest can travel without end in at least one direction, counted from the defect's lowest form (a form is a relaxed local minimum). As for diffusion in equilibrium, the path needn't pass through that form, though a guest that starts there has to get out of it first. Only paths on which the vacancy stays within 4.5 Å of the guest's site count, so the path has any way that the vacancy needs round the guest as well as their exchange. At most one host atom may be on a site of another element, and it has to stay near the guest. It leaves out the energy to form the vacancy.", "method": "Plane-wave PAW DFT in our DFT code, on the host's r²SCAN lattice, with the supercell fixed and all atoms free. Forms were relaxed from many starts and joined by climbing-image elastic bands, in r²SCAN at 420 eV, in 128 sites with 2×2×2 k-points. In all it took 46 relaxations and 65 bands in r²SCAN. r²SCAN's barrier is from single points on the deciding structures, at 520 eV with 4×4×4 k-points. It has no spin polarisation. There is no zero-point, thermal, spin–orbit or added dispersion term.", "known_errors": "r²SCAN missed 10 measured activation energies of solutes in Cu and Al by 0.23 eV on average (at worst 0.56 too low). No other host was checked. The search can miss a lower form or path. A second one, with other random starts and twice the effort, moved 3 of 97 barriers by over 0.1 eV. VASP, on the same structures, came within 0.02 eV of 18 r²SCAN barriers of closed-shell defects in hosts with a gap, on average, and 0.11 at worst.", "migration_barrier_eV": {"r2SCAN": 4.24}, "r2SCAN_barrier_is_for_travel": "in all three dimensions", "directions": {"about": "These are r²SCAN's as relaxed, and those by extent count from form A. Directions and planes are in the conventional cell, and stand for their equivalents, which together may span more dimensions than one path does. All but the lowest had a lighter search, and so are upper bounds.", "r2SCAN_barriers_by_extent_of_travel_eV": {"in all three dimensions": 4.13}}, "path": {"about": "Structures and energies here are r²SCAN's as relaxed, before the final single points, and energies count from form A. A letter stands for all of a form's copies by symmetry, and a hop may be taken either way. Up to five of the lowest forms are listed, with those on the path. Other atoms than those named may lie well off their sites. A hop's end can differ from its form's energy, since with few k-points the copies do, and since nearly alike structures count as one form.", "forms": {"A": {"r2SCAN_energy_eV": 0.0, "is": "Au between the sites, which leaves two sites empty, 3.2 Å apart. Nearest to the guest are 2 C at 1.96 Å."}, "B": {"r2SCAN_energy_eV": 0.05, "is": "Au between the sites, which leaves two sites empty, 3.2 Å apart. Nearest to the guest are 2 C at 1.96 Å."}, "C": {"r2SCAN_energy_eV": 0.45, "is": "Au 0.9 Å from a site of Ta, with a site of Ta empty 4.5 Å from its own. Nearest to the guest are 4 C at 2.43 to 2.57 Å and 4 Ta at 2.70 to 2.71 Å."}, "D": {"r2SCAN_energy_eV": 0.47, "is": "Au 0.4 Å from a site of Ta, with a site of Ta empty 4.5 Å from its own. Nearest to the guest are 1 C at 2.14 Å and 4 C at 2.38 Å."}, "E": {"r2SCAN_energy_eV": 0.64, "is": "Au between the sites, which leaves two sites empty, 3.2 Å apart. Nearest to the guest are 1 C at 2.26 Å, 3 C at 2.52 to 2.59 Å and 2 Ta at 2.67 to 2.69 Å."}, "F": {"r2SCAN_energy_eV": 0.83, "is": "Au between the sites, which leaves two sites empty, 2.2 Å apart, and a host atom on another element's site. Nearest to the guest are 1 C at 2.13 Å, 4 C at 2.48 to 2.65 Å and 1 Ta at 2.64 Å."}, "G": {"r2SCAN_energy_eV": 1.13, "is": "Au between the sites, which leaves two sites empty, 3.2 Å apart. Nearest to the guest are 2 C at 2.17 to 2.24 Å, 2 C at 2.52 to 2.64 Å and 1 Ta at 2.66 Å."}, "H": {"r2SCAN_energy_eV": 1.83, "is": "Au between the sites, which leaves two sites empty, 2.2 Å apart, and a host atom on another element's site. Nearest to the guest are 1 C at 2.26 Å, 4 C at 2.49 to 2.51 Å and 4 Ta at 2.59 to 2.75 Å."}, "I": {"r2SCAN_energy_eV": 2.66, "is": "Au 0.8 Å from a site of Ta, with a site of Ta empty 4.5 Å from its own. Nearest to the guest are 2 C at 1.94 to 2.07 Å and 1 C at 2.32 Å."}}, "hops": [{"hop": 1, "between": ["B", "E"], "largest_moves": "C by 2.2 Å and Au by 1.1 Å", "r2SCAN_energies_along_it_eV": [0.05, 0.06, 0.12, 0.58, 1.88, 2.7, 1.85, 1.16, 1.15, 0.64]}, {"hop": 2, "between": ["E", "G"], "largest_moves": "C by 0.5 Å and C by 0.5 Å", "r2SCAN_energies_along_it_eV": [0.64, 0.88, 1.24, 1.17, 1.13]}, {"hop": 3, "between": ["G", "F"], "largest_moves": "C by 1.5 Å", "r2SCAN_energies_along_it_eV": [1.13, 1.55, 1.82, 1.82, 2.06, 1.02, 0.83]}, {"hop": 4, "between": ["I", "F"], "largest_moves": "Ta by 3.2 Å, C by 1.6 Å and Au by 0.8 Å", "r2SCAN_energies_along_it_eV": [2.66, 2.8, 2.81, 3.69, 4.13, 4.04, 3.1, 1.89, 1.79, 1.8, 0.92], "is_the_highest": true}, {"hop": 5, "between": ["I", "H"], "largest_moves": "C by 1.4 Å and Au by 0.7 Å", "r2SCAN_energies_along_it_eV": [2.66, 2.78, 3.02, 2.48, 2.09, 1.83]}, {"hop": 6, "between": ["B", "B"], "largest_moves": "Au by 0.7 Å", "r2SCAN_energies_along_it_eV": [0.05, 0.06, 0.06, 0.05, 0.1]}], "a_sequence_of_hops_that_repeats": [1, 2, 3, 4, 5, 5, 4, 3, 2, 1, 6], "at_the_highest_saddle": "Nearest to the guest are 2 C at 2.13 to 2.16 Å, 2 C at 2.47 to 2.48 Å and 1 Ta at 2.65 Å."}, "r2SCAN_as_relaxed_by_sites_in_the_supercell_eV": {"128": 4.13}, "structures": {"about": "The cells are the host's r²SCAN ones. The atoms are those within 4.5 Å of the guest, in Å from it, as r²SCAN relaxed them. The saddle needn't lie beside the lowest form.", "space_group": "Fm-3m (225)", "conventional_cell_ang": [[4.462, 0.0, 0.0], [0.0, 4.462, 0.0], [0.0, 0.0, 4.462]], "supercell_ang": [[0.0, 8.924, 8.924], [8.924, 0.0, 8.924], [8.924, 8.924, 0.0]], "lowest_form": ["Au 0.00 0.00 0.00", "C 0.01 1.55 1.19", "C -0.01 -1.19 -1.55", "C 2.30 -0.95 0.96", "C -2.30 -0.96 0.95", "Ta 2.23 1.29 0.93", "Ta -2.23 -0.93 -1.29", "Ta 2.22 -0.94 -1.30", "Ta -2.22 1.30 0.94", "C 2.30 1.30 -1.29", "C -2.30 1.29 -1.30", "C 0.00 -3.22 0.94", "C 0.00 -0.94 3.22", "Ta 0.00 -3.25 -1.23", "Ta 0.00 1.23 3.25", "Ta 0.00 -0.88 -3.58", "Ta 0.00 3.58 0.88", "C 0.00 1.28 -3.56", "C 0.00 3.56 -1.28", "Ta 2.18 -3.12 0.95", "Ta -2.18 -0.95 3.12", "Ta 2.18 -0.94 3.14", "Ta -2.19 -3.14 0.94", "C 2.23 -3.18 -1.29", "C 2.24 1.29 3.18", "C -2.24 1.29 3.18", "C -2.24 -3.18 -1.29", "Ta 2.17 1.30 -3.46", "Ta -2.17 3.46 -1.30", "C 2.24 -0.94 -3.53", "C -2.24 3.53 0.94", "C 2.24 3.53 0.94", "C -2.24 -0.94 -3.53", "Ta -2.18 1.28 -3.47", "Ta 2.17 3.47 -1.28", "Ta 0.00 -3.12 3.12"], "highest_saddle": ["Au 0.00 0.00 0.00", "C 2.11 -0.28 -0.01", "C -2.02 0.76 0.00", "C 0.35 0.75 2.33", "C 0.34 0.75 -2.33", "Ta -2.09 -1.63 0.00", "Ta 1.59 -2.24 0.01", "Ta 0.28 -1.47 2.43", "C 2.72 0.88 0.00", "Ta 0.29 -1.47 -2.44", "Ta -1.86 0.72 -2.23", "Ta -1.86 0.71 2.24", "C 0.35 3.00 0.00", "C -1.91 -1.50 -2.24", "C -1.92 -1.50 2.24", "Ta -1.83 2.96 -0.01", "Ta 2.54 0.72 2.34", "Ta 2.55 0.72 -2.34", "C 2.51 -1.54 2.16", "C 2.51 -1.54 -2.16", "Ta 0.35 2.92 2.18", "Ta 0.34 2.92 -2.18", "Ta 2.52 3.02 0.00", "C -1.89 2.96 -2.24", "C -1.89 2.96 2.24", "C -1.94 -3.74 0.00", "Ta -4.17 0.74 0.01", "C 0.36 -3.69 2.18", "C 0.36 -3.69 -2.19", "C -4.16 -1.52 0.00"]}, "warnings_in_any_run_including_those_set_aside": {"cutoff_below_recommended": "The cutoff of 420 eV is below the recommended 500 eV.", "barrier_in_doubt": "The path is highest at an end point, so it has no barrier, to the accuracy of force_tolerance.", "neb_end_point": "The last end point has a residual force of 0.163 eV/Å, so the barrier from this end point is underestimated."}, "run_times": ["a stretch of the search, which is many r²SCAN relaxations and elastic bands, in our DFT code, 11 runs (127 atoms): 624 to 8,330 s each on 16 vCPUs (AMD EPYC, Intel Xeon).", "r²SCAN single point, at the higher cutoff and on the finer mesh, in our DFT code, 4 runs (127 atoms): 336 to 472 s each on 16 vCPUs (AMD EPYC)."]}